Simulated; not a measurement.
{"formula": "K3CeCl6", "space_group": "R-3", "property": "relaxed structure and formation energy", "method": {"name": "r²SCAN+U (U = 1 eV on Ce)", "program": "dft", "known_error": "On oxides and halides of Ce and uranium in our tests, it missed measured formation enthalpies by 0.04 eV per atom on average."}, "notes": ["A learned potential took the relaxation's first steps, and DFT finished it. No distortion of lower symmetry was looked for, except any that an order of spins or orbitals brings, so the crystal may be unstable against one.", "The hull is built from a list of measured and predicted phases of these elements, in the same method. Most of those were relaxed by a learned potential and then loosely by DFT, which in a few left the potential's cell as it was.", "The energies of the metals with a U, and of O₂, F₂ and Cl₂, each have a shift that is fitted to measured formation enthalpies.", "A label such as Ce1 counts that element's sites, in the structure's order.", "The formation energy is relative to bcc K, Ce's fitted energy and Cl₂'s fitted energy.", "The electrons with a U may settle in several states, and this is the lowest that a search found in this cell. The moment on Ce is the spin alone, without the orbital moment, which opposes the spin and is usually larger.", "In our tests on UO₂, CeO₂ and CeF₃, the gap in r²SCAN+U was about 1 to 3 eV too narrow (against the measured gaps in Chen and Kaltsoyannis, J. Phys. Chem. C 126, 11426, 2022; Lukens et al., Chemical Science, 2023; and Itoh et al., Journal of Luminescence, 2009).", "r²SCAN+U can choose the wrong magnetic order, or give one to a crystal that really has none."], "caution": "Some of these results are doubtful; see the notes after them.", "values": {"formation_energy_eV_per_atom": -2.431, "energy_above_hull_meV_per_atom": 30, "band_gap_eV": 2.13, "gap_is_direct": true, "least_direct_gap_eV": 2.13, "density_g_per_cm3": 2.2, "volume_Å3_per_atom": 35.56, "magnetic_order": "ferromagnetic", "kind_of_order_is_decided_in_this_method": false, "net_moment_μB_per_formula_unit": 1.0, "dimensions_of_bonding": 3, "is_polar": false, "nearest_neighbours_Å": {"Ce–Cl": 2.77, "K–Cl": 3.11}, "neighbours": {"K": "6 Cl at 3.11 to 3.22 Å", "Ce1": "6 Cl at 2.77 Å [CeCl₆ octahedron]", "Ce2": "6 Cl at 2.78 Å [CeCl₆ octahedron, angles 86 to 94°]", "Cl1": "1 Ce at 2.78 Å and 3 K (1 at 3.12, 1 at 3.18 and 1 at 3.22 Å)", "Cl2": "1 Ce at 2.77 Å and 3 K (1 at 3.11, 1 at 3.15 and 1 at 3.19 Å)"}, "lowest_mixture_of_other_formulas": [{"formula": "K2CeCl5", "space_group": "Pnma", "share_of_atoms": 0.8, "formation_energy_eV_per_atom": -2.52, "structure_is_from": "the Materials Project"}, {"formula": "KCl", "space_group": "Fm-3m", "share_of_atoms": 0.2, "formation_energy_eV_per_atom": -2.226, "structure_is_from": "the Materials Project"}], "energy_above_that_mixture_meV_per_atom": 30}, "structure": {"cell": {"a": 12.77, "c": 15.107}, "sites": [["K", "18f", 0.0469, 0.2711, 0.2033], ["Ce", "3a", 0, 0, 0], ["Ce", "3b", 0, 0, 0.5], ["Cl", "18f", 0.0232, 0.1946, 0.402], ["Cl", "18f", 0.0304, 0.186, 0.8895]], "relaxed_in": "r²SCAN+U (U = 1 eV on Ce)", "before_relaxation": {"source": "a calculated one from the Alexandria database", "space_group": "R-3", "cell": {"a": 12.908, "c": 15.257}, "sites": [["K", "18f", 0.046, 0.2706, 0.204], ["Ce", "3a", 0, 0, 0], ["Ce", "3b", 0, 0, 0.5], ["Cl", "18f", 0.0245, 0.1935, 0.4027], ["Cl", "18f", 0.0298, 0.1841, 0.8909]]}}, "notes_on_the_results": {"notes": ["Another structure of this formula, one built by analogy with a form of K₃DyCl₆, in space group P2_1/c, lies 4 meV per atom below the crystal, which counts as a tie, and its volume is about 8% smaller.", "The magnetic order is undecided, since the lowest states are too close to rank with confidence. The spins lie 7.6 Å or more apart and hardly couple, so they would be paramagnetic at all but the lowest temperatures.", "Occupations of the f shells' natural orbitals, out of 1 for each spin, with U = 1 eV on Ce: Ce1, majority 1.00, 0.03 × 3, 0.01 × 3 and minority 0.02 × 3, 0.01 × 3, 0.00; Ce2, majority 1.00, 0.04, 0.03 × 2, 0.01 × 3 and minority 0.03, 0.02 × 2, 0.01 × 3, 0.00.", "The band gap is direct, at the zone-boundary point k = (0.5, 0.5, 0). Both edges of the gap belong to the majority spin. The valence bands are as high at the zone-boundary point k = (0, 1, 0.5), to within 0.01 eV. Here k is in the reciprocal axes of the conventional cell."]}, "run_times": {"relaxation_and_ground_state": ["The learned potential PET-MAD, first guess at the structure, which DFT may not use (20 atoms): 7 s on 4 vCPUs (AMD EPYC).", "r²SCAN+U single point, 9 runs (spin-polarised): from 11 s (20 atoms, 3×3×3 k-mesh, light settings) to 54 s (40 atoms, 8 k-points, light settings) on 16 vCPUs (Intel Xeon), summing to 4.7 min.", "r²SCAN+U single point, 2 runs (20 atoms, light settings): 60 s (3×3×3 k-mesh) and 70 s (16 k-points, spin-polarised) on 4 vCPUs (Intel Xeon).", "r²SCAN+U search for the lowest filling of the orbitals, 2 runs (20 atoms, 4 k-points, spin-polarised, light settings): 39 to 63 s each on 4 vCPUs (Intel Xeon).", "r²SCAN+U relaxation, 5 runs (spin-polarised): from 1.9 min (20 atoms, 3×3×3 k-mesh, 5 steps) to 71 min (40 atoms, 64 k-points, 2 steps) on 16 vCPUs (Intel Xeon), summing to 84 min.", "r²SCAN+U single point with band energies, 2 runs (20 atoms, 128 k-points, spin-polarised): 2.1 min (bands at 39 k-points) and 2.4 min (bands at 51 k-points) on 16 vCPUs (Intel Xeon).", "Together these used 25 vCPU-hours."]}}